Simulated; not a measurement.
{"molecule": "Ti(NMe2)(OH)3", "what": "How (dimethylamido)trihydroxotitanium ionises, takes up an electron and breaks into ions, in the gas", "formula": "C2H9NO3Ti", "ligands": {"NMe2": "dimethylamido", "OH": "hydroxo"}, "about": "Each species is calculated as one molecule in vacuum, in its lowest form found. Molecules are chosen to fill series, and some have never been made.", "series": ["The ions of M(NMe2)(OH)3, in the gas", "The ions of Ti(OH)3X, in the gas", "The ions of Ti(NMe2)X3, in the gas", "The ions of Ti(NMe2)₄₋ₙ(OH)ₙ, in the gas", "The ions of Ti(NMe2)(OH)ₙ, in the gas", "Ions by the loss of NMe2 from M(NMe2)(OH)3, in the gas", "Ions by the loss of X from Ti(OH)3X, in the gas", "Ions by the loss of NMe2 from Ti(NMe2)X3, in the gas", "Ions by the loss of NMe2 from Ti(NMe2)₄₋ₙ(OH)ₙ, in the gas", "Ions by the loss of NMe2 from Ti(NMe2)(OH)ₙ, in the gas", "Ions by the loss of OH from M(NMe2)(OH)3, in the gas", "Ions by the loss of OH from Ti(OH)3X, in the gas", "Ions by the loss of X from Ti(NMe2)X3, in the gas", "Ions by the loss of OH from Ti(NMe2)₄₋ₙ(OH)ₙ, in the gas", "Ions by the loss of OH from Ti(NMe2)(OH)ₙ, in the gas"], "method": {"program": "PySCF 2.15.1, with density fitting. Our own code converges most of its orbitals, by direct minimisation, moves the atoms, and does some of its sums in a faster order.", "structures": "Relaxed in ωB97X-D3(BJ) and def2-TZVP (def2-SVP on C and H past 12 atoms), with core potentials beyond Kr, and with diffuse s and p functions for an anion. Differences of its forces gave the harmonic vibrations. Hirshfeld's charges and spins rest on spherical, spin-restricted Hartree–Fock atoms in their ground configurations, with fractional fillings.", "search": "A neutral's shapes, conformers and spins were searched with the learned potential OrbMol-v2, and then with DFT. Each ion was relaxed in its likely spins, first in def2-SVP, from the neutral's structure, from forms that the potential proposed and, with up to 8 atoms, from stretched and bent ones. NMe2⁺ also started with a hydrogen moved on to the radical's N, O or S. An ion is given in the lowest form that any start reached, even if its bonds changed. Other isomers weren't searched for, and may lie lower.", "energies": "Differences of single points on those structures, with all electrons and scalar relativity (X2C), in x2c-TZVPPall with diffuse s, p and d functions (on H, x2c-TZVPall with a diffuse s). Each electronic state is the lowest found in ωB97X-D3(BJ), and the other methods start from it. Open shells are unrestricted, and so is a singlet where that was found to lower it. The main method is ωB97M-V, whose VV10 term is added after convergence, and B2GP-PLYP is a double hybrid. Each species has the spin that is lowest in ωB97M-V, unless all three other functionals put another lower. PBE0, and r²SCAN more so, tend to spread a hole or an extra electron too widely, which makes such ions too stable. An anion counts only if it holds its electron, in ωB97M-V and at its own structure, since the energy of one that doesn't depends on the basis.", "CCSD(T)": "On BHandHLYP's determinant of the same state, in x2c-QZVPPall with diffuse s to f functions (on H, x2c-TZVPPall with diffuse s and p). The empty orbitals are cut to the natural ones with fillings over about 10⁻⁴, and MP2 adds the rest. The valence is correlated, with the outer core of groups 1 to 12 and the filled d shell of groups 13 and 14. It isn't extrapolated to a complete basis.", "shared_terms": "Every method's value includes the same spin–orbit shift, from two-component X2C with Boettger's screening, in a split-valence basis, with 30% exact and 70% non-collinear Slater exchange, whose spin part is scaled where a transition metal's spin would otherwise change. In tests that scaling itself lowered a state by up to 0.14 eV (2% of an ionisation energy), and which states had it isn't recorded. The shift can also miss much of a degenerate level's lowering, which matters most in small radicals of heavy metals. Adiabatic values and thresholds are for 0 K, with the same unscaled zero-point energies. Vertical ones have none. An affinity is positive where the anion lies below the neutral.", "neutrals_whose_search_was_refined_in_PBE0-D3(BJ)_in_dft": ["Ti(NMe2)(OH)3", "Ti(OH)3", "NMe2", "Ti(NMe2)(OH)2", "OH"]}, "checks_against_measurements": ["On 24 measured vertical ionisation energies of transition metals' compounds (d⁰ and d¹⁰ halides and oxides, metallocenes and two carbonyls), ωB97M-V is off by a mean of 0.22 eV (2.3%), which passes the limit of 5% that was set beforehand, as do its trends. It had no case like this one, so this counts as unchecked.", "On 23 measured adiabatic ionisation energies of transition metals' compounds (small oxides, carbonyls, Cp compounds and three monofluorides), ωB97M-V is off by a mean of 0.22 eV (2.9%), which passes the limit of 5% that was set beforehand, as do its trends. It had no case like this one, so this counts as unchecked.", "On 36 measured adiabatic electron affinities of transition metals' compounds (mostly oxides and carbonyls, with only two halides), ωB97M-V is off by a mean of 0.20 eV (9.8%), which passes the limit of 12% that was set beforehand, as do its trends. It had no case like this one, so this counts as unchecked.", "On 14 measured vertical detachment energies (two thirds of them of metal halides' closed-shell anions), ωB97M-V is off by a mean of 0.13 eV (2.7%), but that is too few to judge. It gave no value for 1 more. Its mean signed error is -2.0%, and its largest is 0.22 eV. Its differences between related molecules are 17% off, and 5 of the 5 that are clearly not zero have the right sign. The other methods' mean errors are PBE0-D3(BJ) 11.1% on 14, r²SCAN-D4 15.0% on 14, B2GP-PLYP-D3(BJ) 5.4% on 14, CCSD(T) 1.2% on 14.", "On 16 measured thresholds of dissociative ionisation (of halomethanes, three hydrides and three carbonyls), ωB97M-V is off by a mean of 0.25 eV (2.1%), which passes the limit of 3% that was set beforehand, as do its trends. It had no case like this one, so this counts as unchecked.", "Vertical affinities and the other thresholds have no check of their own."], "check_of_the_search": "120 of these molecules, of up to 25 atoms, were drawn at random and calculated again from other starts, with twice the search. Of 63 main-group ones, 59 kept their ionisation energies and adiabatic affinity within 0.05 eV (about 0.5% of an ionisation energy), and in 1 a value changed by over 0.2 eV or only one search found the ion. Of 57 with a transition metal, 54 kept their ionisation energies and adiabatic affinity within 0.05 eV (about 0.5% of an ionisation energy), and in none a value changed by over 0.2 eV or only one search found the ion.", "check_in_a_second_code": "Psi4 1.11 repeated ωB97M-V's single points for 56 small molecules drawn at random, from its own first guess and with no search for the electronic state. Of 99 adiabatic ionisation energies and affinities, 88 agree within 0.02 eV (about 0.2% of an ionisation energy, or 1% of an affinity), and 9 differ by over 0.1 eV. In 8 of those Psi4's total energies are the higher, as they would be if it stopped in a higher state. The median difference is 0.3 meV. ", "doubts": ["Some of these results are doubtful; see the notes after them."], "ionisation": {"vertical_ionisation_energy": {"eV": {"ωB97M-V": 8.38, "PBE0-D3(BJ)": 8.24, "r²SCAN-D4": 8.11, "B2GP-PLYP-D3(BJ)": 8.4, "CCSD(T)": 8.51}, "agreement": "They agree on its sign, and span 0.40 eV (5% of ωB97M-V's).", "of_which_eV": {"spin–orbit": 0.0}}, "adiabatic_ionisation_energy": {"eV": {"ωB97M-V": 7.49, "PBE0-D3(BJ)": 7.39, "r²SCAN-D4": 7.32, "B2GP-PLYP-D3(BJ)": 7.51, "CCSD(T)": 7.61}, "agreement": "They agree on its sign, and span 0.29 eV (4% of ωB97M-V's).", "of_which_eV": {"zero-point": -0.02, "spin–orbit": 0.0}}, "the_ion's_relaxation_from_the_neutral's_structure_in_ωB97M-V_eV": -0.86, "the_orbital_that_is_emptied_in_ωB97M-V": {"percent_on": {"N 2p": 64, "H 1s": 16, "Ti 3d": 10, "O 2p": 4}, "rms_radius_Å": 1.6, "without_that_electron_it_is_a": "doublet"}}, "attachment": {"adiabatic_electron_affinity": {"eV": {"ωB97M-V": 0.52, "PBE0-D3(BJ)": 0.34, "r²SCAN-D4": 0.07, "B2GP-PLYP-D3(BJ)": 0.27, "CCSD(T)": 0.32}, "agreement": "They agree on its sign, and span 0.45 eV (87% of ωB97M-V's).", "of_which_eV": {"zero-point": 0.07, "spin–orbit": 0.0}}, "anion's_vertical_detachment_energy": {"eV": {"ωB97M-V": 1.25, "PBE0-D3(BJ)": 1.05, "r²SCAN-D4": 0.67, "B2GP-PLYP-D3(BJ)": 0.92, "CCSD(T)": 1.01}, "agreement": "They agree on its sign, and span 0.58 eV (46% of ωB97M-V's).", "of_which_eV": {"spin–orbit": 0.0}}, "the_extra_electron's_orbital_in_the_relaxed_anion_in_ωB97M-V": {"percent_on": {"Ti 3d": 83, "O 2p": 5, "beyond the free atoms' filled and partly filled shells": 7}, "rms_radius_Å": 1.1, "without_that_electron_it_is_a": "singlet"}, "notes": ["At the neutral's structure, Ti(NMe2)(OH)3⁻ isn't bound in these calculations, so no vertical affinity is given."]}, "breaking": {"a_threshold_is": "The least energy that an electron has to bring, for two parts at rest in their lowest forms. An ion can appear later than that, since no barrier or rate of breaking is calculated, and attachment happens only at the molecule's resonances, which aren't calculated either. A negative threshold means that the step gives out energy. To break a bond into neutrals or an ion pair, an electron usually has to excite the molecule first, which can take several eV more than the energy given. Only the breaks that are listed were calculated, and another, such as one within a ligand or the loss of H2 or HX, may need less.", "breaks": [{"parts": [{"species": "Ti(OH)3", "name": "trihydroxotitanium", "spins": {"Ti(OH)3": "doublet", "Ti(OH)3⁺": "singlet", "Ti(OH)3⁻": "singlet"}, "in_ωB97M-V_eV": {"adiabatic ionisation energy": 7.46, "adiabatic electron affinity": 0.18}}, {"species": "NMe2", "name": "dimethylaminyl radical", "spins": {"NMe2": "doublet", "NMe2⁺": "singlet", "NMe2⁻": "singlet"}, "in_ωB97M-V_eV": {"adiabatic ionisation energy, to NMe2⁺ (rearranged)": 5.76, "adiabatic electron affinity": 0.47}, "notes": ["NMe2⁺ has 1 stretched or broken C–H bond (1.97 Å) and 1 new N–H contact at a bonding distance (1.02 Å).", "In the search's def2-SVP, the lowest form with the neutral's bonds is a triplet 3.2 eV higher, which may not be a minimum."]}], "thresholds": [{"bond dissociation energy at 0 K": "Ti(NMe2)(OH)3 → Ti(OH)3 + NMe2", "eV": {"ωB97M-V": 2.85, "PBE0-D3(BJ)": 2.92, "r²SCAN-D4": 3.09, "B2GP-PLYP-D3(BJ)": 3.14, "CCSD(T)": 3.22}, "agreement": "They agree on its sign, and span 0.37 eV (13% of ωB97M-V's).", "of_which_eV": {"zero-point": -0.14, "spin–orbit": 0.0}}, {"dissociative ionisation": "e⁻ + Ti(NMe2)(OH)3 → Ti(OH)3⁺ + NMe2 + 2 e⁻", "eV": {"ωB97M-V": 10.32, "PBE0-D3(BJ)": 10.26, "r²SCAN-D4": 10.21, "B2GP-PLYP-D3(BJ)": 10.43, "CCSD(T)": 10.59}, "agreement": "They agree on its sign, and span 0.38 eV (4% of ωB97M-V's).", "of_which_eV": {"zero-point": -0.09, "spin–orbit": 0.0}, "dissociation_energy_of_Ti(NMe2)(OH)3⁺_into_these_in_ωB97M-V_eV": 2.83}, {"dissociative ionisation": "e⁻ + Ti(NMe2)(OH)3 → Ti(OH)3 + NMe2⁺ (rearranged) + 2 e⁻", "eV": {"ωB97M-V": 8.61, "PBE0-D3(BJ)": 8.81, "r²SCAN-D4": 9.08, "B2GP-PLYP-D3(BJ)": 8.87, "CCSD(T)": 8.95}, "agreement": "They agree on its sign, and span 0.47 eV (5% of ωB97M-V's).", "of_which_eV": {"zero-point": 0.01, "spin–orbit": 0.0}, "dissociation_energy_of_Ti(NMe2)(OH)3⁺_into_these_in_ωB97M-V_eV": 1.12}, {"dissociative attachment": "e⁻ + Ti(NMe2)(OH)3 → Ti(OH)3⁻ + NMe2", "eV": {"ωB97M-V": 2.67, "PBE0-D3(BJ)": 2.86, "r²SCAN-D4": 2.96, "B2GP-PLYP-D3(BJ)": 2.96, "CCSD(T)": 2.92}, "agreement": "They agree on its sign, and span 0.29 eV (11% of ωB97M-V's).", "of_which_eV": {"zero-point": -0.22, "spin–orbit": 0.0}, "dissociation_energy_of_Ti(NMe2)(OH)3⁻_into_these_in_ωB97M-V_eV": 3.2}, {"dissociative attachment": "e⁻ + Ti(NMe2)(OH)3 → Ti(OH)3 + NMe2⁻", "eV": {"ωB97M-V": 2.39, "PBE0-D3(BJ)": 2.52, "r²SCAN-D4": 2.68, "B2GP-PLYP-D3(BJ)": 2.68, "CCSD(T)": 2.71}, "agreement": "They agree on its sign, and span 0.32 eV (13% of ωB97M-V's).", "of_which_eV": {"zero-point": -0.22, "spin–orbit": 0.0}, "dissociation_energy_of_Ti(NMe2)(OH)3⁻_into_these_in_ωB97M-V_eV": 2.91}, {"ion pair": "e⁻ + Ti(NMe2)(OH)3 → Ti(OH)3⁻ + NMe2⁺ (rearranged) + e⁻", "eV": {"ωB97M-V": 8.43, "PBE0-D3(BJ)": 8.75, "r²SCAN-D4": 8.96, "B2GP-PLYP-D3(BJ)": 8.69, "CCSD(T)": 8.65}, "agreement": "They agree on its sign, and span 0.53 eV (6% of ωB97M-V's).", "of_which_eV": {"zero-point": -0.07, "spin–orbit": 0.0}}]}, {"parts": [{"species": "Ti(NMe2)(OH)2", "name": "(dimethylamido)dihydroxotitanium", "spins": {"Ti(NMe2)(OH)2": "doublet", "Ti(NMe2)(OH)2⁺": "singlet", "Ti(NMe2)(OH)2⁻": "singlet"}, "in_ωB97M-V_eV": {"adiabatic ionisation energy": 6.65, "adiabatic electron affinity": 0.05}}, {"species": "OH", "name": "hydroxyl radical", "spins": {"OH": "doublet", "OH⁺": "triplet", "OH⁻": "singlet"}, "in_ωB97M-V_eV": {"adiabatic ionisation energy": 12.98, "adiabatic electron affinity": 1.7}}], "thresholds": [{"bond dissociation energy at 0 K": "Ti(NMe2)(OH)3 → Ti(NMe2)(OH)2 + OH", "eV": {"ωB97M-V": 4.44, "PBE0-D3(BJ)": 4.45, "r²SCAN-D4": 4.7, "B2GP-PLYP-D3(BJ)": 4.66, "CCSD(T)": 4.7}, "agreement": "They agree on its sign, and span 0.26 eV (6% of ωB97M-V's).", "of_which_eV": {"zero-point": -0.13, "spin–orbit": 0.0}}, {"dissociative ionisation": "e⁻ + Ti(NMe2)(OH)3 → Ti(NMe2)(OH)2⁺ + OH + 2 e⁻", "eV": {"ωB97M-V": 11.09, "PBE0-D3(BJ)": 10.98, "r²SCAN-D4": 11.05, "B2GP-PLYP-D3(BJ)": 11.01, "CCSD(T)": 11.16}, "agreement": "They agree on its sign, and span 0.18 eV (2% of ωB97M-V's).", "of_which_eV": {"zero-point": -0.08, "spin–orbit": 0.0}, "dissociation_energy_of_Ti(NMe2)(OH)3⁺_into_these_in_ωB97M-V_eV": 3.6}, {"dissociative ionisation": "e⁻ + Ti(NMe2)(OH)3 → Ti(NMe2)(OH)2 + OH⁺ + 2 e⁻", "eV": {"ωB97M-V": 17.41, "PBE0-D3(BJ)": 17.41, "r²SCAN-D4": 17.69, "B2GP-PLYP-D3(BJ)": 17.59, "CCSD(T)": 17.62}, "agreement": "They agree on its sign, and span 0.28 eV (2% of ωB97M-V's).", "of_which_eV": {"zero-point": -0.17, "spin–orbit": 0.0}, "dissociation_energy_of_Ti(NMe2)(OH)3⁺_into_these_in_ωB97M-V_eV": 9.93}, {"dissociative attachment": "e⁻ + Ti(NMe2)(OH)3 → Ti(NMe2)(OH)2⁻ + OH", "eV": {"ωB97M-V": 4.39, "PBE0-D3(BJ)": 4.5, "r²SCAN-D4": 4.67, "B2GP-PLYP-D3(BJ)": 4.59, "CCSD(T)": 4.5}, "agreement": "They agree on its sign, and span 0.28 eV (6% of ωB97M-V's).", "of_which_eV": {"zero-point": -0.21, "spin–orbit": 0.0}, "dissociation_energy_of_Ti(NMe2)(OH)3⁻_into_these_in_ωB97M-V_eV": 4.91}, {"dissociative attachment": "e⁻ + Ti(NMe2)(OH)3 → Ti(NMe2)(OH)2 + OH⁻", "eV": {"ωB97M-V": 2.73, "PBE0-D3(BJ)": 2.88, "r²SCAN-D4": 3.08, "B2GP-PLYP-D3(BJ)": 2.92, "CCSD(T)": 2.92}, "agreement": "They agree on its sign, and span 0.35 eV (13% of ωB97M-V's).", "of_which_eV": {"zero-point": -0.13, "spin–orbit": 0.0}, "dissociation_energy_of_Ti(NMe2)(OH)3⁻_into_these_in_ωB97M-V_eV": 3.26}, {"ion pair": "e⁻ + Ti(NMe2)(OH)3 → Ti(NMe2)(OH)2⁺ + OH⁻ + e⁻", "eV": {"ωB97M-V": 9.38, "PBE0-D3(BJ)": 9.4, "r²SCAN-D4": 9.43, "B2GP-PLYP-D3(BJ)": 9.27, "CCSD(T)": 9.38}, "agreement": "They agree on its sign, and span 0.16 eV (2% of ωB97M-V's).", "of_which_eV": {"zero-point": -0.08, "spin–orbit": 0.0}}]}], "notes": ["In ωB97M-V the lowest dissociative ionisation here is e⁻ + Ti(NMe2)(OH)3 → Ti(OH)3 + NMe2⁺ (rearranged) + 2 e⁻, at 8.61 eV. It's the lowest in the other methods too.", "Of the thresholds given, the lowest whose ion keeps its own bonds is e⁻ + Ti(NMe2)(OH)3 → Ti(OH)3⁺ + NMe2 + 2 e⁻, at 10.32 eV.", "In ωB97M-V the lowest dissociative attachment here is e⁻ + Ti(NMe2)(OH)3 → Ti(OH)3 + NMe2⁻, at 2.39 eV. It's the lowest in the other methods too."]}, "structures": [{"species": "Ti(NMe2)(OH)3", "spin": "singlet", "in_ωB97X-D3(BJ)": {"parts": [{"part": "Ti", "count": 1, "Hirshfeld_charge_e": 0.64}, {"part": "NMe2", "count": 1, "distances_Å": {"Ti–N": 1.866}, "Hirshfeld_charge_e": -0.06}, {"part": "OH", "count": 3, "distances_Å": {"Ti–O": 1.819}, "Hirshfeld_charge_e": -0.2}], "angles_degrees": {"N–Ti–O": [108, 109], "O–Ti–O": [109, 114]}, "zero_point_energy_eV": 3.287, "atoms_Å": "Ti 0.000 0.000 0.000; C -1.059 2.641 0.642; N -1.269 1.368 -0.022; C -2.532 1.270 -0.727; H -0.096 2.642 1.174; H -1.056 3.477 -0.083; H -1.857 2.840 1.382; H -3.385 1.430 -0.041; H -2.645 0.273 -1.178; H -2.603 2.025 -1.534; O 1.102 0.175 -1.436; H 1.057 0.789 -2.174; O 0.976 0.168 1.522; H 1.045 -0.404 2.291; O -0.883 -1.578 -0.125; H -0.705 -2.341 -0.683"}}, {"species": "Ti(NMe2)(OH)3⁺", "spin": "doublet", "⟨S²⟩_in_ωB97M-V": 0.75, "starts_relaxed": {"by the learned potential": 36, "by DFT": 3}, "in_ωB97X-D3(BJ)": {"parts": [{"part": "Ti", "count": 1, "Hirshfeld_charge_e": 0.76, "Hirshfeld_spin": 0.01}, {"part": "NMe2", "count": 1, "distances_Å": {"Ti–N": 2.081}, "Hirshfeld_charge_e": 0.49, "Hirshfeld_spin": 0.95}, {"part": "OH", "count": 3, "distances_Å": {"Ti–O": 1.752}, "Hirshfeld_charge_e": -0.08, "Hirshfeld_spin": 0.02}], "angles_degrees": {"N–Ti–O": [103, 104, 105], "O–Ti–O": [114, 115]}, "zero_point_energy_eV": 3.262, "atoms_Å": "Ti 0.000 0.000 0.000; C -0.941 2.820 0.664; N -1.383 1.547 0.156; C -2.759 1.454 -0.256; H 0.150 2.843 0.784; H -1.274 3.634 -0.003; H -1.413 2.987 1.652; H -3.411 2.055 0.399; H -3.084 0.406 -0.287; H -2.836 1.874 -1.279; O 1.056 0.514 -1.301; H 1.942 0.730 -1.612; O 0.766 -0.004 1.579; H 0.960 -0.505 2.380; O -0.951 -1.429 -0.359; H -1.094 -2.183 -0.944"}}, {"species": "Ti(NMe2)(OH)3⁻", "spin": "doublet", "⟨S²⟩_in_ωB97M-V": 0.75, "starts_relaxed": {"by the learned potential": 36, "by DFT": 3}, "in_ωB97X-D3(BJ)": {"parts": [{"part": "Ti", "count": 1, "Hirshfeld_charge_e": 0.41, "Hirshfeld_spin": 0.89}, {"part": "NMe2", "count": 1, "distances_Å": {"Ti–N": 1.982}, "Hirshfeld_charge_e": -0.39, "Hirshfeld_spin": 0.04}, {"part": "OH", "count": 2, "distances_Å": {"Ti–O": 1.923}, "Hirshfeld_charge_e": -0.34, "Hirshfeld_spin": 0.01}, {"part": "OH", "count": 1, "distances_Å": {"Ti–O": 1.951}, "Hirshfeld_charge_e": -0.35, "Hirshfeld_spin": 0.04}], "angles_degrees": {"N–Ti–O": [101, 109, 110], "O–Ti–O": [110, 115]}, "zero_point_energy_eV": 3.219, "atoms_Å": "Ti 0.000 0.000 0.000; C -1.145 2.750 0.470; N -1.400 1.403 0.040; C -2.770 1.208 -0.349; H -0.088 2.871 0.764; H -1.353 3.508 -0.325; H -1.765 3.049 1.350; H -3.488 1.420 0.482; H -2.925 0.166 -0.670; H -3.077 1.875 -1.192; O 1.358 0.479 -1.274; H 1.084 0.744 -2.157; O 0.635 -0.318 1.787; H -0.014 -0.464 2.482; O -1.016 -1.537 -0.642; H -0.532 -2.362 -0.750"}}], "notes_on_the_results": {"doubts": ["ωB97M-V is 0.37 eV from CCSD(T) for Ti(NMe2)(OH)3 → Ti(OH)3 + NMe2, so the main value is unsure.", "The methods disagree on the spin of Ti(NMe2)(OH)2⁻: the triplet is lower in PBE0-D3(BJ), by up to 0.04 eV. The relaxed Ti(NMe2)(OH)2⁻ is taken as the singlet in every method."]}, "run_times": ["ωB97X-D3(BJ) relaxations of a neutral species, with its vibrations, and its single points in four functionals and with spin–orbit coupling, and its ions at that structure, its Hartree–Fock orbitals and its dipole in small fields, in PySCF, 2 runs (14 to 16 atoms): 682 to 1,290 s each on 8 vCPUs (AMD EPYC).", "CCSD(T) in a quadruple-zeta basis, in PySCF, 5 runs (16 atoms): 623 to 12,883 s each on 32 vCPUs (AMD EPYC, Intel Xeon).", "search over the ions' shapes, conformers and spins, with the learned potential OrbMol-v2, 4 runs (7 to 16 atoms): 49 to 104 s each on 4 vCPUs (AMD EPYC, Intel Xeon).", "ωB97X-D3(BJ) relaxations of a cation, with its vibrations, and its single points in four functionals and with spin–orbit coupling, in PySCF, 2 runs (14 to 16 atoms): 693 to 831 s each on 8 vCPUs (AMD EPYC).", "ωB97X-D3(BJ) relaxations of an anion, with its vibrations, and its single points in four functionals and with spin–orbit coupling, in PySCF, 2 runs (14 to 16 atoms): 812 to 2,041 s each on 8 vCPUs (AMD EPYC, Intel Xeon).", "ωB97X-D3(BJ) relaxations of a neutral species, with its vibrations, and its single points in four functionals and with spin–orbit coupling, and its ions at that structure, its Hartree–Fock orbitals and its dipole in small fields, in PySCF, 3 runs (2 to 9 atoms): 21 to 659 s each on 4 vCPUs (AMD EPYC).", "CCSD(T) in a quadruple-zeta basis, in PySCF, 10 runs (7 to 14 atoms): 57 to 6,172 s each on 16 vCPUs (AMD EPYC, Intel Xeon).", "ωB97X-D3(BJ) relaxations of a cation, with its vibrations, and its single points in four functionals and with spin–orbit coupling, in PySCF, 3 runs (2 to 9 atoms): 16 to 381 s each on 4 vCPUs (AMD EPYC, Intel Xeon).", "ωB97X-D3(BJ) relaxations of an anion, with its vibrations, and its single points in four functionals and with spin–orbit coupling, in PySCF, 3 runs (2 to 9 atoms): 16 to 1,124 s each on 4 vCPUs (AMD EPYC).", "CCSD(T) in a quadruple-zeta basis, in PySCF, 6 runs (2 to 9 atoms): 8 to 250 s each on 4 vCPUs (AMD EPYC, Intel Xeon)."]}